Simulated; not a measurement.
{"formula": "La3Ta2N5Se2", "space_group": "I4/mmm", "property": "lattice thermal conductivity", "of": {"temperature_K": 300}, "method": {"name": "harmonic phonons by finite displacements in r²SCAN", "program": "Our DFT code for the forces and phonopy 4.13 for the interpolation, with our own scripts for the force constants and sums", "known_error": "In our tests of r²SCAN, 11 of 136 crystals with a measured structure had an imaginary mode, and in 7 crystals whose lowest mode was at 20i to 73i cm⁻¹, VASP's lay within 9 cm⁻¹ of it."}, "notes": ["The values leave out spin–orbit coupling.", "The remaining notes are on the crystal's structure and ground state.", "With spin–orbit coupling a gap in r²SCAN is usually too narrow, so it needn't be nearer the real one than the gap without."], "caution": "Some of these results are doubtful; see the notes after them.", "structure": {"cell": {"a": 4.118, "c": 23.997}, "sites": [["La", "2a", 0, 0, 0], ["La", "4e", 0, 0, 0.1604], ["Ta", "4e", 0, 0, 0.4189], ["N", "2b", 0, 0, 0.5], ["N", "8g", 0, 0.5, 0.0886], ["Se", "4e", 0, 0, 0.2983]], "relaxed_in": "r²SCAN", "starting_structure": "a calculated one from the Alexandria database"}, "values": {"conductivity_W_per_m_K": null}, "ground_state": {"method": "r²SCAN", "program": "our DFT code", "energy_above_hull_meV_per_atom": 0, "magnetic_order": "none"}, "notes_on_the_results": {"notes": ["No conductivity was calculated, since the Boltzmann equation needs every phonon to be real.", "There are imaginary modes at 4 of the 4 wavevectors that were calculated. The lowest calculated mode is 171i cm⁻¹ at Γ. It has 78% of its kinetic energy on N and 14% on Ta, and moves the atoms mostly perpendicular to c. N moves furthest. So the crystal would distort at 0 K, unless zero-point motion prevents it. Heat can make such a structure stable, which harmonic phonons can't show.", "The remaining notes are on the crystal's structure and ground state.", "In r²SCAN, a gap as narrow as this crystal's is often half the real one, or less."]}, "run_times": {"this_property": ["Our DFT code, r²SCAN single point (12 atoms, 392 k-points): 20 s on 4 vCPUs (AMD EPYC).", "Our DFT code, r²SCAN single point, 37 runs: from 26 s (12 atoms, 392 k-points) to 90 s (24 atoms, 196 k-points) on 16 vCPUs (AMD EPYC), summing to 32 min.", "Our DFT code, r²SCAN DFPT permittivity and Born charges with their ground state (12 atoms, 243 k-points, further k-points of its own for the field's response): 50 s on 16 vCPUs (AMD EPYC).", "phonopy, phonon spectrum and thermal properties from given force constants (12 atoms): 3 s on 4 vCPUs (AMD EPYC).", "phonopy, phonon density of states from given force constants (12 atoms): 2 s on 4 vCPUs (AMD EPYC).", "Together these used 8.7 vCPU-hours."]}}